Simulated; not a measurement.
{"formula": "Gd2CuO4", "space_group": "I4/mmm", "property": "an insulator's onset of absorption, refractive index and limiting solar efficiency", "method": {"name": "an absorption spectrum, starting from the crystal as relaxed in r²SCAN+U (U = 3 eV on Cu)", "program": "dft", "settings": {"gap": "own", "wavelength": 589, "thickness": 500}, "run_in": "r²SCAN+U", "by_quantity": ["optical gap: r²SCAN+U with independent particles and r²SCAN+U's gap, where absorption reaches 1 per μm; by direct transitions alone, 0.89 eV above the indirect gap", "birefringence: r²SCAN+U with independent particles and r²SCAN+U's gap, at long wavelengths; in size", "electronic permittivity: r²SCAN+U with independent particles and r²SCAN+U's gap; a mean over directions", "refractive index: r²SCAN+U with independent particles and r²SCAN+U's gap, at long wavelengths; a mean over directions"], "in_general": "Direct transitions are summed as independent particles, usually on r²SCAN's bands, and all are moved by one shift, to the chosen method's least direct gap. Excitons, local fields, phonons and spin–orbit coupling are left out. Abbe numbers are typically a quarter too high, and absorption near the edge is often only half the measured. The DFT code gives the shifted dielectric function and the gap's transitions, from few k-points, since it interpolates by k·p theory. Our own scripts work out the absorption, indices, Kane energy and a film's limiting efficiency under NREL's ASTM G173 spectrum.", "caveats": ["In a magnet one shift for all transitions is crude, and those within an ion's own shell, which colour many such crystals, are missing. r²SCAN+U misplaces the f levels of Gd, so the transitions from or to them are unreliable."]}, "notes": ["In a magnet one shift for all transitions is crude, and those within an ion's own shell, which colour many such crystals, are missing. r²SCAN+U misplaces the f levels of Gd, so the transitions from or to them are unreliable."], "caution": "Some of these results are doubtful; see the notes after them.", "values": {"photon_energy_at_which_absorption_reaches_1_per_μm_in_eV": "1.84 (by direct transitions alone, 0.89 eV above the indirect gap)", "height_of_the_onset_of_absorption_above_the_band_gap_in_eV": 0.89, "Kane_energy_of_the_transition_across_the_least_direct_gap_in_eV": 0.01, "spread_of_the_onset_of_absorption_between_polarisations_in_eV": null, "absorption_coefficient_at_589_nm_in_per_μm": 22.71, "limiting_solar_efficiency_of_a_film_500_nm_thick_in_%": 11.6, "refractive_index_at_589_nm": 2.23, "refractive_index_at_589_nm_if_that_lies_below_the_direct_gap": null, "long-wave_refractive_index_by_independent_particles": 2.39, "electronic_permittivity_by_independent_particles": 5.73, "birefringence_at_589_nm": 0.271, "birefringence_at_589_nm_if_that_lies_below_the_direct_gap": null, "long-wave_birefringence_by_independent_particles": 0.415, "Abbe_number": null}, "structure": {"cell": {"a": 3.887, "c": 11.839}, "sites": [["Gd", "4e", 0, 0, 0.3501], ["Cu", "2a", 0, 0, 0], ["O", "4c", 0, 0.5, 0], ["O", "4d", 0, 0.5, 0.25]], "relaxed_in": "r²SCAN+U (U = 3 eV on Cu)", "starting_structure": "a calculated one from the Materials Project"}, "notes_on_the_results": {"notes": ["Optical spectrum by independent particles, in the DFT code with r²SCAN+U, without excitons, local fields, phonons or spin–orbit coupling. The least direct gap is the same as in r²SCAN+U, 1.38 eV. The band gap in r²SCAN+U is 0.95 eV, and without phonons nothing is absorbed between the two.", "The transition across r²SCAN+U's least direct gap is weak: its Kane energy 2|p|²/m is 0.01 eV, as a mean over polarisations (0.00 across c and 0.03 along c). That is summed over the 2 transitions within about 0.03 eV of the lowest. The first one at that point whose mean Kane energy is 1 eV or more lies 2.96 eV higher.", "Averaged over polarisations, absorption reaches 1 per μm (10⁴ cm⁻¹) at 1.84 eV, which is 0.89 eV above the band gap of 0.95 eV, and 10 per μm at 1.88 eV. At 589 nm (2.10 eV) it is 23 per μm. Direct absorption that is under 1 per μm, but can still matter in a thick piece, begins at the least direct gap of 1.38 eV.", "Some polarisation reaches 1 per μm at 1.83 eV, and at 2.09 eV all of them do, a spread of 0.26 eV. By axis, it is first reached at 1.84 eV across c and 2.09 eV along c.", "Up to 8 eV, the mean ε₂ has peaks of 5.5 at 2.0 eV, 3.7 at 5.4 eV and 4.9 at 7.2 eV.", "With the ions held, the mean permittivity is 5.73 in the static limit, for a long-wave index of 2.39 and a birefringence of 0.415. At 589 nm the mean refractive index is 2.23 (2.37 across c and 2.17 along c), with a birefringence of 0.271. That photon's energy lies above the direct gap, so the index there is the real part of a complex one, and can change fast with the wavelength. The mean index doesn't rise from 656 nm to 486, where it is 3.72 and 2.05, so it has no Abbe number.", "Sunlight (AM1.5G) offers 50.9 mA/cm² above the band gap of 0.95 eV, of which a film 500 nm thick on a mirror, with no reflection at its front, absorbs 19.7 by direct transitions. With only the radiative loss of a perfect absorber with that gap, the film's efficiency would be 11.6%.", "The order of its spins splits polarisations that the printed crystal makes alike, so its spread of the onsets doesn't count as a result."]}, "run_times": {"this_calculation": ["r²SCAN+U single point with independent-particle optics, 2 runs (14 atoms, 200 k-points, spin-polarised): 28 s (1 k-point for the optics, 67 empty bands) and 7.0 min (88 empty bands) on 16 vCPUs (AMD EPYC)."]}}